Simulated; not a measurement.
{"formula": "Ca3Al2Si3O12", "space_group": "Ia-3d", "property": "the elastic constants, and the bulk, shear and Young's moduli, in a hybrid", "method": {"name": "small strains in a hybrid, starting from the crystal as relaxed in B3LYP", "program": "dft", "run_in": "B3LYP", "as_run": ["The DFT code strained the relaxed crystal in B3LYP. Its stresses are corrected for a coarse k-mesh by runs of r²SCAN."], "in_general": "The crystal is strained slightly along each independent direction, in the hybrid that relaxed it and its own magnetic order. Each cell's atoms are relaxed on a coarse k-mesh, and r²SCAN's change of stress on a fine one corrects for that, except in a magnetic or correlated insulator, or where a strain nearly closes r²SCAN's gap. The moduli are Hill's means at 0 K. The DFT code relaxes the crystal and each strained cell's atoms, and gives the stresses. Our own scripts combine them and fit the constants."}, "notes": ["The DFT code strained the relaxed crystal in B3LYP. Its stresses are corrected for a coarse k-mesh by runs of r²SCAN."], "values": {"bulk_modulus_in_GPa": 162, "shear_modulus_in_GPa": 104, "Young's_modulus_in_GPa": 257}, "structure": {"cell": {"a": 11.926}, "sites": [["Ca", "24c", 0.125, 0, 0.25], ["Al", "16a", 0, 0, 0], ["Si", "24d", 0.375, 0, 0.25], ["O", "96h", 0.0384, 0.0441, 0.6515]], "relaxed_in": "B3LYP", "starting_structure": "a measured one from the Crystallography Open Database"}, "notes_on_the_results": {"notes": ["Elastic constants in GPa (atoms relaxed under strains of about 1%): C₁₁ = 306, C₁₂ = 89.7, C₄₄ = 101.", "A polycrystal, by Hill's mean: bulk modulus 162 GPa, shear modulus 104 GPa, Young's modulus 257 GPa, Poisson's ratio 0.24.", "Held at the hybrid's lattice and not its own, and with its atoms relaxed, r²SCAN gives a bulk modulus of 156 GPa and a shear modulus of 104 GPa."]}, "run_times": {"this_calculation": ["r²SCAN relaxation in a fixed cell for the elastic constants, 3 runs (80 atoms, 3×3×3 k-mesh): from 17 s (3 steps) to 2.5 min (5 steps) on 16 vCPUs, summing to 3.4 min.", "B3LYP relaxation in a fixed cell for the elastic constants, 2 runs (80 atoms, 2 k-points, 3 steps): 26 to 48 s each on 16 vCPUs (Intel Xeon).", "r²SCAN single point for the elastic constants, 2 runs (80 atoms, 2 k-points): 14 s each on 4 vCPUs (Intel Xeon).", "r²SCAN single point for the elastic constants, 2 runs (80 atoms, 3×3×3 k-mesh): 13 to 46 s each on 16 vCPUs.", "Together these used 92 vCPU-minutes."]}}